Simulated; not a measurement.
{"material": "amorphous Zr₀.₇La₀.₃O₁.₈₅ on monolayer MoS₂", "family": "amorphous insulators on monolayer channels", "design": {"channel": "MoS2", "host": "Zr", "guest": "La", "share": 0.3, "nitrogen": 0}, "what": "one periodic stack of amorphous Zr₀.₇La₀.₃O₁.₈₅ and monolayer MoS₂, with two interfaces", "formula": "La12Mo12Zr28H8O78S24", "method": "A stack is periodic, with one perfect trigonal prismatic sheet of 12 formula units between the two faces of a film of the insulator. The film was melted and quenched alone by the learned potential PET-MAD, with every mass set to 25 u, and four hydrogens on each face, which extra anions balance (two H₂O in an oxide). Restraints kept it within 21 Å, the anions apart, and each hydrogen on an anion near its face. That potential, with D3's dispersion, laid the sheet on the film and set the stack's height. Then r²SCAN+rVV10 relaxed its atoms for up to about eight steps at Γ, and r²SCAN at one other k-point lined up the sheet and the film's middle by the potentials at their atoms. The insulator's edges are medians over 6 cells of the glass alone, which PET-MAD quenched and r²SCAN relaxed. They are from PBE0 with 1/ε∞ of exact exchange, in one snapshot of PET-MAD's zero-point and 300 K vibrations. The sheet is cut from the 2H crystal, as r²SCAN+rVV10 relaxes that. Its edges are the free sheet's in HSE06, each moved as spin–orbit coupling moves r²SCAN's. The code is our DFT code, but for the crystal, the spin–orbit shifts and the glass's ε∞, which are VASP's.", "check_against_measurements": {"summary": "This method failed its check, against 20 barriers for holes by photoemission on MoS₂ and WS₂ of one or more layers. A change of insulator was 1.31 eV off (root mean square), where 0.5 was allowed and predicting no change gives 1.28. The values were 1.0 eV off, and the worst, one each of TiO₂ and ZnO, 2.5 eV. Three changes of channel on silica were 0.95 eV off, against 0.57. Six conduction edges by internal photoemission were from 0.4 eV too low to 1.4 eV too high. These figures are from before hydrogen was tethered to the anions in the melt. The channel's gap, which the barrier for electrons subtracts, is unchecked, as are the density, the permittivity and the bonds.", "properties": {}}, "caveats": ["The barriers rest on the dipoles of the film's faces, which the potential and the assumed amount of hydrogen set, and the standard errors leave that out. The potential feels no long-range field, and nothing keeps a film unpolarised. So a stack's barriers are for the film's middle, between faces whose own can differ by 2 eV. An insulator that is grown on a sheet may meet it quite differently, and its screening of the sheet's gap isn't included.", "A stack has a gap if r²SCAN gives it over 0.3 eV at its one k-point. The others are averaged in, and the mean is unsound if they are the majority.", "By our own rule, a cell is partly crystallised if its cations' strongest Bragg peak is over half a perfect crystal's. Glassy ones have 0.15 to 0.4 of it, and some lie between.", "The hybrid's gaps of these glasses can miss those of real films by about 2 eV either way. Silica's is 9.9 eV against a measured 8.9 (Afanas'ev and Stesmans, 2000).", "The quick quench leaves defects in some films, such as molecules of water, or silicon with under four anions."], "against_photoemission": "This very pair wasn't compared. In the check's ZrO₂ on monolayer MoS₂, the barrier for holes is 1.51 eV below one group's measured value. In the check's ZrO₂ on multilayer MoS₂, the barrier for holes is 0.23 eV above one group's measured value. Those two groups' measurements conflict by about 1.7 eV, once the calculated change with thickness is allowed for. This design may miss by another amount.", "this_stack": {"electron_barrier_ev": 2.593, "hole_barrier_ev": 1.044, "r2scan_gap_at_one_k_point_ev": 2.029}, "mean_of_all_stacks": {"electron_barrier_ev": 2.478, "hole_barrier_ev": 1.16, "percent_with_a_gap": 100.0}, "partly_crystallised": false, "strongest_bragg_peak_of_the_cations": 0.327, "closest_pair_across_without_hydrogen": {"atoms": "S–O", "angstrom": 2.83}, "hydrogens_on_no_anion": 0, "oxygens_with_two_or_more_hydrogens": 2, "quench_ps": 14.7, "structure_from_learned_potential": {"lattice_angstrom": [[11.0, 0.0, 0.0], [-5.5, 9.526, 0.0], [0.0, 0.0, 23.938]], "sites_fractional": [["Mo", 0.1337, 0.6734, 0.0607], ["S", 0.8002, 0.3394, 0.9949], ["S", 0.7973, 0.3385, 0.1241], ["Mo", 0.2994, 0.0054, 0.0601], ["S", 0.9675, 0.6718, 0.9958], ["S", 0.9657, 0.6731, 0.1251], ["Mo", 0.1334, 0.1727, 0.06], ["S", 0.7966, 0.8374, 0.9959], ["S", 0.8001, 0.8403, 0.1254], ["Mo", 0.2999, 0.5074, 0.0612], ["S", 0.967, 0.1738, 0.9952], ["S", 0.9674, 0.1719, 0.1247], ["Mo", 0.4653, 0.8401, 0.0619], ["S", 0.1342, 0.507, 0.9957], ["S", 0.1321, 0.5072, 0.1256], ["Mo", 0.4666, 0.3391, 0.0599], ["S", 0.1327, 0.0063, 0.9949], ["S", 0.1321, 0.0057, 0.1247], ["Mo", 0.6316, 0.6737, 0.0609], ["S", 0.3003, 0.3414, 0.9955], ["S", 0.3004, 0.3389, 0.1252], ["Mo", 0.7996, 0.0061, 0.0601], ["S", 0.4652, 0.6756, 0.9971], ["S", 0.4662, 0.6741, 0.1267], ["Mo", 0.6326, 0.1722, 0.0594], ["S", 0.3004, 0.8388, 0.9959], ["S", 0.298, 0.8402, 0.1261], ["Mo", 0.7995, 0.5059, 0.0599], ["S", 0.4665, 0.1726, 0.9948], ["S", 0.4668, 0.1719, 0.1245], ["Mo", 0.9657, 0.8388, 0.0601], ["S", 0.6329, 0.5075, 0.9953], ["S", 0.6329, 0.5076, 0.1244], ["Mo", 0.9666, 0.3396, 0.0603], ["S", 0.6319, 0.0043, 0.9956], ["S", 0.6347, 0.0085, 0.1255], ["La", 0.4488, 0.6239, 0.6965], ["O", 0.4709, 0.9654, 0.7707], ["O", 0.6246, 0.4814, 0.3405], ["Zr", 0.5284, 0.4554, 0.5974], ["Zr", 0.9717, 0.1205, 0.8305], ["O", 0.8783, 0.8399, 0.2574], ["O", 0.5604, 0.9542, 0.3896], ["O", 0.8369, 0.7218, 0.5606], ["O", 0.9296, 0.4927, 0.6054], ["O", 0.3317, 0.1403, 0.8609], ["O", 0.61, 0.3535, 0.238], ["Zr", 0.3633, 0.5178, 0.8316], ["O", 0.0939, 0.3596, 0.3667], ["O", 0.7085, 0.1088, 0.6905], ["O", 0.152, 0.3327, 0.5571], ["La", 0.787, 0.1402, 0.4022], ["O", 0.2493, 0.011, 0.5335], ["O", 0.039, 0.206, 0.7255], ["O", 0.2007, 0.5738, 0.8222], ["O", 0.2822, 0.0718, 0.2436], ["Zr", 0.7736, 0.6866, 0.3115], ["Zr", 0.1143, 0.4421, 0.441], ["O", 0.2675, 0.5052, 0.252], ["O", 0.2489, 0.0307, 0.3772], ["Zr", 0.4479, 0.09, 0.4191], ["Zr", 0.5429, 0.1893, 0.5433], ["O", 0.1932, 0.7706, 0.3187], ["O", 0.3843, 0.7737, 0.5312], ["O", 0.5841, 0.6626, 0.2715], ["O", 0.6556, 0.5848, 0.6652], ["O", 0.3074, 0.052, 0.7032], ["La", 0.5937, 0.917, 0.5772], ["O", 0.4094, 0.4403, 0.5302], ["La", 0.8503, 0.8491, 0.4634], ["O", 0.0862, 0.0289, 0.8013], ["La", 0.4913, 0.4911, 0.4333], ["O", 0.7573, 0.5736, 0.4382], ["Zr", 0.0676, 0.4046, 0.7745], ["Zr", 0.074, 0.7561, 0.3857], ["O", 0.0292, 0.0666, 0.5152], ["La", 0.2968, 0.2227, 0.7637], ["Zr", 0.8362, 0.7562, 0.6398], ["La", 0.6903, 0.7892, 0.8496], ["O", 0.4877, 0.6477, 0.5977], ["Zr", 0.561, 0.8149, 0.3123], ["O", 0.957, 0.8392, 0.3647], ["O", 0.4634, 0.04, 0.6155], ["O", 0.905, 0.6011, 0.3247], ["O", 0.4771, 0.4716, 0.7758], ["O", 0.357, 0.3514, 0.3561], ["Zr", 0.9331, 0.172, 0.5397], ["O", 0.4088, 0.2341, 0.5866], ["O", 0.9259, 0.3176, 0.2339], ["Zr", 0.7609, 0.4374, 0.3776], ["O", 0.9359, 0.2988, 0.4785], ["O", 0.6629, 0.265, 0.4311], ["O", 0.6517, 0.4053, 0.5494], ["Zr", 0.9921, 0.8366, 0.7654], ["O", 0.0064, 0.5409, 0.4088], ["O", 0.1127, 0.1444, 0.297], ["O", 0.6508, 0.3164, 0.6686], ["O", 0.7562, 0.0305, 0.3003], ["O", 0.8696, 0.9957, 0.8902], ["O", 0.7324, 0.1994, 0.5687], ["O", 0.9586, 0.0687, 0.3944], ["Zr", 0.3343, 0.9708, 0.2982], ["O", 0.5009, 0.5903, 0.889], ["Zr", 0.0865, 0.627, 0.6571], ["O", 0.5251, 0.2476, 0.7659], ["O", 0.2012, 0.524, 0.628], ["O", 0.9456, 0.6823, 0.6927], ["O", 0.1311, 0.7867, 0.791], ["O", 0.3174, 0.5652, 0.4616], ["O", 0.2407, 0.4416, 0.7288], ["O", 0.9661, 0.4359, 0.7087], ["Zr", 0.3066, 0.7782, 0.7828], ["O", 0.2869, 0.8407, 0.4323], ["Zr", 0.1574, 0.3159, 0.6513], ["O", 0.2083, 0.289, 0.4522], ["O", 0.1613, 0.1384, 0.6187], ["O", 0.9351, 0.7973, 0.8798], ["Zr", 0.4567, 0.7863, 0.4412], ["O", 0.0362, 0.7724, 0.4724], ["Zr", 0.2432, 0.2081, 0.5252], ["O", 0.4763, 0.9232, 0.2668], ["Zr", 0.1801, 0.1841, 0.3784], ["O", 0.8099, 0.973, 0.7783], ["O", 0.5031, 0.1347, 0.3357], ["O", 0.9107, 0.2637, 0.8181], ["La", 0.4316, 0.4155, 0.2689], ["O", 0.126, 0.5903, 0.5169], ["O", 0.5056, 0.0256, 0.4925], ["La", 0.8803, 0.536, 0.513], ["O", 0.733, 0.8733, 0.6446], ["O", 0.1819, 0.3123, 0.8301], ["Zr", 0.5185, 0.1077, 0.712], ["O", 0.2725, 0.7168, 0.7051], ["Zr", 0.8512, 0.0368, 0.6997], ["O", 0.9353, 0.1959, 0.6269], ["O", 0.4176, 0.2234, 0.4703], ["O", 0.5973, 0.7349, 0.468], ["O", 0.1572, 0.8027, 0.6059], ["O", 0.7656, 0.0014, 0.5074], ["O", 0.7921, 0.7017, 0.7852], ["Zr", 0.2585, 0.0224, 0.622], ["O", 0.425, 0.6821, 0.3671], ["La", 0.6806, 0.1803, 0.2567], ["O", 0.7244, 0.8144, 0.3575], ["Zr", 0.8141, 0.3034, 0.6434], ["O", 0.3718, 0.3916, 0.6554], ["La", 0.0639, 0.4901, 0.2992], ["O", 0.9677, 0.9264, 0.6915], ["Zr", 0.9165, 0.9925, 0.3107], ["La", 0.6923, 0.4757, 0.7466], ["Zr", 0.216, 0.8137, 0.5147], ["O", 0.4663, 0.7143, 0.7925], ["Zr", 0.3057, 0.5594, 0.5515], ["O", 0.8152, 0.3117, 0.3331], ["H", 0.6412, 0.3885, 0.2007], ["H", 0.204, 0.0859, 0.2552], ["H", 0.2943, 0.5602, 0.2181], ["H", 0.971, 0.3057, 0.2016], ["H", 0.2455, 0.0725, 0.8787], ["H", 0.4071, 0.1616, 0.8866], ["H", 0.958, 0.8837, 0.8997], ["H", 0.9632, 0.7442, 0.9034]]}, "structure_after_r2scan": {"lattice_angstrom": [[11.0, 0.0, 0.0], [-5.5, 9.526, 0.0], [0.0, 0.0, 23.938]], "sites_fractional": [["Mo", 0.1038, 0.6671, 0.0602], ["S", 0.7704, 0.3341, 0.994], ["S", 0.7698, 0.3322, 0.1241], ["Mo", 0.2697, 0.0, 0.0596], ["S", 0.9368, 0.6656, 0.9953], ["S", 0.936, 0.667, 0.1253], ["Mo", 0.104, 0.1666, 0.0589], ["S", 0.7673, 0.8306, 0.9944], ["S", 0.77, 0.8338, 0.1251], ["Mo", 0.2703, 0.5005, 0.06], ["S", 0.9371, 0.1677, 0.994], ["S", 0.9376, 0.1651, 0.1238], ["Mo", 0.436, 0.8339, 0.0609], ["S", 0.1042, 0.5008, 0.9944], ["S", 0.1037, 0.5006, 0.1249], ["Mo", 0.4369, 0.3331, 0.0591], ["S", 0.1034, 0.9999, 0.994], ["S", 0.1027, 1.0, 0.1248], ["Mo", 0.6022, 0.6669, 0.0601], ["S", 0.2709, 0.3347, 0.9938], ["S", 0.2706, 0.3323, 0.1248], ["Mo", 0.7703, 0.9995, 0.0589], ["S", 0.4356, 0.6686, 0.9957], ["S", 0.4362, 0.6671, 0.126], ["Mo", 0.6034, 0.1669, 0.0589], ["S", 0.2703, 0.8331, 0.9947], ["S", 0.2692, 0.8346, 0.1259], ["Mo", 0.7691, 0.4996, 0.0599], ["S", 0.4367, 0.1663, 0.9938], ["S", 0.4368, 0.1663, 0.1244], ["Mo", 0.9359, 0.8333, 0.0595], ["S", 0.6036, 0.5011, 0.9944], ["S", 0.6017, 0.5004, 0.1246], ["Mo", 0.9373, 0.3337, 0.0595], ["S", 0.6023, 0.9985, 0.9942], ["S", 0.6055, 0.0019, 0.125], ["La", 0.4602, 0.6286, 0.6961], ["O", 0.4773, 0.974, 0.7752], ["O", 0.6285, 0.4788, 0.3406], ["Zr", 0.5345, 0.4563, 0.5976], ["Zr", 0.9886, 0.1252, 0.8309], ["O", 0.8827, 0.8365, 0.2574], ["O", 0.5665, 0.9563, 0.3899], ["O", 0.8448, 0.7241, 0.561], ["O", 0.9384, 0.4938, 0.6068], ["O", 0.3419, 0.1396, 0.8598], ["O", 0.6177, 0.355, 0.2342], ["Zr", 0.3733, 0.5245, 0.8316], ["O", 0.0981, 0.3553, 0.3677], ["O", 0.7166, 0.1091, 0.6924], ["O", 0.1579, 0.3346, 0.5585], ["La", 0.7949, 0.1403, 0.4036], ["O", 0.2546, 0.0116, 0.5349], ["O", 0.0505, 0.2111, 0.7265], ["O", 0.2104, 0.5786, 0.8227], ["O", 0.2941, 0.0825, 0.2441], ["Zr", 0.7778, 0.6851, 0.3123], ["Zr", 0.1221, 0.4414, 0.4416], ["O", 0.2661, 0.493, 0.2504], ["O", 0.2562, 0.0322, 0.3763], ["Zr", 0.4546, 0.0903, 0.4195], ["Zr", 0.5509, 0.1906, 0.5442], ["O", 0.1981, 0.7721, 0.3189], ["O", 0.3915, 0.7749, 0.531], ["O", 0.5868, 0.66, 0.2717], ["O", 0.6643, 0.586, 0.6642], ["O", 0.3198, 0.0589, 0.7036], ["La", 0.6003, 0.9181, 0.5778], ["O", 0.4138, 0.4402, 0.531], ["La", 0.8571, 0.8485, 0.4646], ["O", 0.1014, 0.0349, 0.7992], ["La", 0.4988, 0.4918, 0.434], ["O", 0.7641, 0.5727, 0.4378], ["Zr", 0.0773, 0.4074, 0.7754], ["Zr", 0.0796, 0.7548, 0.3864], ["O", 0.0371, 0.0694, 0.5164], ["La", 0.3092, 0.2332, 0.7616], ["Zr", 0.8451, 0.7588, 0.6401], ["La", 0.6998, 0.7951, 0.8482], ["O", 0.4957, 0.6494, 0.5972], ["Zr", 0.566, 0.815, 0.3122], ["O", 0.9612, 0.8363, 0.365], ["O", 0.472, 0.0412, 0.616], ["O", 0.9088, 0.5987, 0.3248], ["O", 0.4905, 0.4798, 0.7777], ["O", 0.362, 0.3527, 0.3567], ["Zr", 0.9403, 0.1739, 0.541], ["O", 0.4164, 0.2349, 0.5875], ["O", 0.928, 0.3265, 0.2306], ["Zr", 0.7648, 0.4356, 0.3779], ["O", 0.9429, 0.2994, 0.4793], ["O", 0.6682, 0.265, 0.4321], ["O", 0.6579, 0.4072, 0.5497], ["Zr", 0.0019, 0.84, 0.7656], ["O", 0.0146, 0.5404, 0.4084], ["O", 0.1178, 0.1423, 0.2974], ["O", 0.6587, 0.3158, 0.6694], ["O", 0.7633, 0.0296, 0.2995], ["O", 0.888, 0.9987, 0.8914], ["O", 0.7416, 0.2027, 0.5696], ["O", 0.9645, 0.066, 0.3947], ["Zr", 0.3384, 0.9726, 0.2986], ["O", 0.508, 0.6045, 0.8907], ["Zr", 0.0957, 0.6305, 0.6582], ["O", 0.5376, 0.2525, 0.7676], ["O", 0.2114, 0.5278, 0.6293], ["O", 0.9536, 0.685, 0.6939], ["O", 0.142, 0.7918, 0.7915], ["O", 0.3246, 0.5666, 0.4617], ["O", 0.2521, 0.4473, 0.7305], ["O", 0.9743, 0.4385, 0.7104], ["Zr", 0.317, 0.7826, 0.7827], ["O", 0.2935, 0.8432, 0.4329], ["Zr", 0.167, 0.3199, 0.6521], ["O", 0.2132, 0.2903, 0.453], ["O", 0.171, 0.1431, 0.6203], ["O", 0.9557, 0.8067, 0.8765], ["Zr", 0.4618, 0.787, 0.441], ["O", 0.043, 0.7715, 0.4731], ["Zr", 0.2505, 0.2091, 0.5256], ["O", 0.4807, 0.9244, 0.2669], ["Zr", 0.1848, 0.1856, 0.3792], ["O", 0.8251, 0.978, 0.7792], ["O", 0.5104, 0.1372, 0.3353], ["O", 0.9243, 0.2656, 0.8203], ["La", 0.4346, 0.4081, 0.2699], ["O", 0.1339, 0.5906, 0.5177], ["O", 0.5102, 0.026, 0.4936], ["La", 0.8873, 0.5335, 0.5134], ["O", 0.7383, 0.8731, 0.6467], ["O", 0.1958, 0.3177, 0.8313], ["Zr", 0.5284, 0.1113, 0.7135], ["O", 0.2849, 0.7247, 0.7048], ["Zr", 0.8618, 0.0398, 0.7], ["O", 0.9431, 0.1965, 0.6286], ["O", 0.422, 0.2224, 0.4706], ["O", 0.6039, 0.7367, 0.4672], ["O", 0.1653, 0.8039, 0.6068], ["O", 0.7726, 0.0036, 0.5083], ["O", 0.8008, 0.7056, 0.7855], ["Zr", 0.2665, 0.025, 0.6228], ["O", 0.4274, 0.6849, 0.3666], ["La", 0.685, 0.1783, 0.2589], ["O", 0.7285, 0.8135, 0.3573], ["Zr", 0.8235, 0.305, 0.6448], ["O", 0.3811, 0.3931, 0.6574], ["La", 0.0674, 0.4882, 0.301], ["O", 0.9772, 0.9298, 0.6912], ["Zr", 0.9221, 0.9891, 0.3114], ["La", 0.7004, 0.4795, 0.7462], ["Zr", 0.2228, 0.8157, 0.5156], ["O", 0.4775, 0.7217, 0.7919], ["Zr", 0.3119, 0.5612, 0.5519], ["O", 0.8213, 0.3107, 0.3341], ["H", 0.6879, 0.4273, 0.2106], ["H", 0.2127, 0.0913, 0.2562], ["H", 0.3079, 0.5653, 0.2223], ["H", 0.9824, 0.3015, 0.2067], ["H", 0.2597, 0.0471, 0.8601], ["H", 0.4234, 0.1285, 0.8629], ["H", 0.9668, 0.8905, 0.8961], ["H", 0.9899, 0.7597, 0.9005]]}, "definitions": "The barrier for holes is the channel's valence edge less the insulator's, and that for electrons is the insulator's conduction edge less the channel's. By our own rule, the glass's valence edge passes over one filled level for every 20 anions, which in oxides usually puts it 0.2 to 0.7 eV under the highest, and with nitrogen can put it further. Its conduction edge passes over up to as many empty levels that are spread over fewer than ten atoms.", "run_times": ["r²SCAN and HSE06 on the channel in our DFT code, 2 runs (3 to 12 atoms): 8 to 30 s each on 16 vCPUs (AMD EPYC, Intel Xeon).", "melt, quench and vibrations of the glass with PET-MAD, 6 runs (97 atoms): 1,274 to 2,112 s each on 4 vCPUs (AMD EPYC, Intel Xeon).", "r²SCAN relaxation of the glass in our DFT code, 6 runs (97 atoms): 145 to 419 s each on 16 vCPUs (AMD EPYC).", "levels of the glass in our DFT code, once with HSE06 and twice with dielectric-dependent PBE0, 6 runs (97 atoms): 240 to 477 s each on 16 vCPUs (AMD EPYC, Intel Xeon).", "melt and quench of the film with PET-MAD, 16 runs (126 atoms): 1,556 to 3,026 s each on 4 vCPUs (AMD EPYC).", "relaxation of the sheet on the film with PET-MAD and D3, 16 runs (162 atoms): 496 to 998 s each on 4 vCPUs (AMD EPYC).", "r²SCAN+rVV10 relaxation of the stack in our DFT code, 16 runs (162 atoms): 68 to 155 s each on 16 vCPUs (AMD EPYC, Intel Xeon)."]}